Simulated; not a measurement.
{"step": "AlH2(CH2CHCH2)* → AlH(CH2CHCH2)* + H*", "face": "RhAl(110)", "about": "Part of a network of reactions for the thermal atomic layer deposition of RhAl on itself. The slab was cut from the crystal at rev-vdW-DF2's lattice (a = 2.990 Å), and is 6.4 Å thick, with its lowest 50% of atoms held and Al and Rh outermost. In rev-vdW-DF2 it had the lowest surface energy of 8 endings of 5 low-index faces that aren't polar, each in its smallest cell, at chemical potentials midway between those of the film's equilibria with its two neighbouring solids. In rev-vdW-DF2's tests of this slab with Cl, CO and an adatom, a finer k-mesh than the energies' moved an energy of adsorption by up to 0.04 eV (2.3%), a wider cell (where the site was the same) by 0.009 eV (0.5%), and more held layers by 0.06 eV (3.7%), where the percentages are of those energies' mean size.", "method": "Plane-wave PAW DFT in our DFT code. rev-vdW-DF2 made the structures and vibrations, from starts that learned potentials proposed, and r²SCAN+rVV10, optB88-vdW and RPBE are single points on those structures. optB88-vdW is close kin to rev-vdW-DF2, so their agreement shows little, and RPBE has no dispersion, so it binds large fragments too weakly. A star marks what is adsorbed. Each fragment is alone in its cell on a clean face, where a film that grows is crowded and rough. Energies are electronic, with no zero-point energy unless they say so. The slab is Al32Rh32, with its lowest 32 atoms held, in a cell of 1.01 nm² by 25 Å, with a dipole correction. Its k-mesh is 2×2 shifted for structures and 3×3 for energies, which are extrapolated from a Gaussian smearing of 0.2 eV. Each energy had a search for lower electronic states. rev-vdW-DF2's also tested for a magnet, and the other methods have spin only where it found one. Wavenumbers are with the slab held still, so by the reduced mass the stretch of a bond to one of its atoms is too low, by up to about half where that atom is much the lighter. Reactants and products are each at their lowest found, and apart, from runs that aren't among those timed here. Free molecules and solids were relaxed in rev-vdW-DF2 too, in cells and meshes of their own, and each method has one cutoff for them and the slab. Atoms count as bonded within 1.22 times the sum of their covalent radii plus 0.1 Å, and hollows of different stacking aren't told apart.", "search": "The learned potential PET-MAD began 18 scans and 40 guesses with the bonds half made, and refined the lowest, which it also tried at 24 other places. Another learned potential climbed from 32 copies of the lowest tops. DFT tried 3 of the lowest paths, and a lower one may exist. Moves between sites and conformers are taken to be faster than the step. One calculator jumped between all these structures, which is the likely cause of any warning on its trajectory's energy.", "known_errors": ["Against 15 barriers of small molecules on Ru, Rh, Ir and NiAl, derived from measurements (three are those of functionals that match molecular beams, one of them RPBE), the mean absolute error was 0.41 eV (46% of the mean size) in rev-vdW-DF2, 0.50 (55%) in r²SCAN+rVV10, 0.35 (39%) in optB88-vdW and 0.16 (18%) in RPBE. On average rev-vdW-DF2 put the 7 from the gas 0.56 eV (77%) too low, the 5 splittings on the surface 0.29 eV (31%) too low and the 3 recombinations 0.28 eV (22%) too high. In rev-vdW-DF2, 29 differences between them of over 0.2 eV (0.87 on average) were 58% off, and 86% had the right sign. So rev-vdW-DF2 missed our pass mark (0.2 eV and 25%, with differences under 50% off and 85% right in sign). RPBE met it. Trends between faces are barely tested. No measured case had a halogen, a precursor or a large ligand, or was on Mo or a silicide.", "In all 26 whole reactions that were checked against tabulated enthalpies (of metal halides, carbonyls and RuO₄), all four methods put the way from the gaseous precursor to the film too far uphill, by a mean 1.6 to 1.9 eV a molecule (47% to 57% of the mean size). Their spread doesn't show this error, and how it's shared among the steps is unknown.", "A random 162 steps were searched again on PET-MAD alone, about three times as hard and from another seed. In rev-vdW-DF2 its top was over 0.1 eV lower (about 14% of a typical barrier) in 24, and that much higher in 11. Only 10 of the lower ones were converged saddles that lead to the products, and those were at most 0.5 eV lower.", "As a test of the program alone, VASP made r²SCAN+rVV10 single points on the same structures for 1099 steps of smaller fragments without spin. Its barriers differed from our DFT code's by a mean 0.004 eV (0.6% of their mean size), and by at most 0.03."], "outcome": "The top is a saddle that was converged on DFT's forces, with a negative curvature along its mode. DFT relaxations from its two sides gave the structures before and after it. Those could stop at 0.05 eV/Å, so either may be a shelf and no true minimum.", "top_above_the_reactants_eV": {"rev-vdW-DF2": 0.02, "r²SCAN+rVV10": 0.03, "optB88-vdW": 0.02, "RPBE": 0.03, "range": "0.01 eV, of values near zero (0.01 eV without RPBE)"}, "top_above_the_free_molecule_eV": {"rev-vdW-DF2": -3.21, "r²SCAN+rVV10": -3.63, "optB88-vdW": -3.06, "RPBE": -2.41, "range": "1.22 eV, 40% of their mean size (0.57 eV without RPBE)", "signs": "agree"}, "reaction_energy_eV": {"rev-vdW-DF2": -0.14, "r²SCAN+rVV10": -0.13, "optB88-vdW": -0.13, "RPBE": -0.12, "range": "0.02 eV, 15% of their mean size (0.01 eV without RPBE)", "signs": "agree"}, "rates": {"about": "By transition-state theory, at kT/h over the highest in free energy of the top and the two sides, with no tunnelling, diffusion or count of equivalent paths. Where two fragments meet, a constant is per site, and is to be multiplied by both coverages. The adsorbate's atoms vibrate harmonically on a rigid slab, with imaginary modes and those under 50 cm⁻¹ raised to that, which understates the entropy of what is loosely bound.", "°C": [200, 300, 400], "forward": {"rev-vdW-DF2_zero_point_change_to_the_top_eV": -0.03, "rev-vdW-DF2_prefactor_over_the_top_at_300_°C_per_s": "6.3e+12", "log10_rate_constant_per_s": {"rev-vdW-DF2": [12.9, 12.9, 12.9], "r²SCAN+rVV10": [12.8, 12.8, 12.9], "optB88-vdW": [12.9, 12.9, 12.9], "RPBE": [12.8, 12.8, 12.8], "range": [0.1, 0.1, 0.1], "range_without_RPBE": [0.1, 0.1, 0.0]}}, "backward": {"rev-vdW-DF2_zero_point_change_to_the_top_eV": -0.02, "rev-vdW-DF2_prefactor_over_the_top_at_300_°C_per_s": "1.3e+13", "log10_rate_constant_per_s": {"rev-vdW-DF2": [11.6, 11.9, 12.1], "r²SCAN+rVV10": [11.6, 12.0, 12.2], "optB88-vdW": [11.6, 11.9, 12.2], "RPBE": [11.7, 12.0, 12.2], "range": [0.1, 0.1, 0.1], "range_without_RPBE": [0.0, 0.1, 0.1]}}, "from_the_gas": {"about": "Of an ideal gas that is trapped at every collision, and then either leaves or takes this step, on 15 sites a nm².", "collisions_per_site_and_s_at_10_Pa": [9600.0, 8800.0, 8100.0], "log10_chance_per_collision": {"rev-vdW-DF2": [0.0, 0.0, 0.0], "r²SCAN+rVV10": [0.0, 0.0, 0.0], "optB88-vdW": [0.0, 0.0, 0.0], "RPBE": [0.0, 0.0, 0.0], "range": [0.0, 0.0, 0.0], "range_without_RPBE": [0.0, 0.0, 0.0]}}}, "in_rev-vdW-DF2": {"apart": {"AlH2(CH2CHCH2)*": "Al to 2 Al and 2 Rh; H to 1 Rh (×2)", "AlH(CH2CHCH2)*": "Al to 2 Al and 2 Rh; H to 1 Rh", "H*": "H to 1 Al and 2 Rh"}, "along_the_path": {"before": {"eV_against_the_top_on_the_structures_mesh": -0.02, "parting_Al1–H11_Å": 2.01, "bonded": "Al to 2 Al and 2 Rh; H to 1 Rh (×2)"}, "top": {"eV_against_the_top_on_the_structures_mesh": 0.0, "parting_Al1–H11_Å": 2.46, "bonded": "Al to 2 Al and 2 Rh; H to 1 Rh (×2)"}, "after": {"eV_against_the_top_on_the_structures_mesh": -0.11, "parting_Al1–H11_Å": 3.1, "bonded": "Al to 2 Al and 2 Rh; H to 1 Rh; H to 2 Rh"}}, "at_the_top": {"bonds_to_the_slab_Å": {"Al1–Rh(s)": [2.42, 2.45], "Al1–Al(s)": [2.88, 3.0], "H10–Rh(s)": [1.65], "H11–Rh(s)": [1.65]}, "own_bonds_Å": {"Al1–C5": 2.52, "C2–C5": 1.35, "Al1–C7": 1.98, "C5–C7": 1.49, "Al1–H10": 2.0}, "bader_charge_e": 0.68, "bader_charges_e": {"Al1": 1.89, "C2": -0.09, "C5": -0.09, "C7": -0.64}, "work_function_eV": {"clean": 5.05, "with_it": 4.45}, "d_band_centre_of_the_bonded_atoms_when_clean_eV": -1.61, "largest_move_of_a_slab_atom_Å": 0.17, "wavenumbers_cm-1": "284i 48 53 89 93 144 195 225 240 280 307 407 578 608 664 707 870 915 957 978 996 1162 1280 1383 1411 1580 1703 1731 2980 3027 3037 3056 3134", "structure_Å": "Al1 0.00 0.00 1.88; C2 -2.03 1.96 3.29; H3 -1.31 2.78 3.21; H4 -3.08 2.20 3.11; C5 -1.64 0.72 3.65; H6 -2.42 -0.06 3.72; C7 -0.24 0.26 3.82; H8 -0.14 -0.65 4.43; H9 0.44 1.04 4.18; H10 -1.29 -1.50 1.58; H11 0.86 2.23 1.32; Al(s) -1.89 1.30 -0.05; Al(s) 1.72 -1.24 -0.07; Rh(s) -0.97 -1.21 -0.02; Rh(s) 0.80 1.26 -0.02"}}, "notes": ["No barrier was sought between the gas and its adsorbed state."], "run_times": ["a search for a fragment's poses with the learned potential PET-MAD (75 atoms): 499 s on 16 vCPUs (Intel Xeon).", "a search for a step's saddles with the learned potential PET-MAD (75 atoms): 374 s on 16 vCPUs (Intel Xeon).", "rev-vdW-DF2 search for a saddle and its ends in our DFT code, with the learned potential PET-MAD choosing the steps (75 atoms): 783 s on 16 vCPUs (Intel Xeon).", "rev-vdW-DF2 relaxation of a slab in our DFT code (64 atoms): 21 s on 16 vCPUs (AMD EPYC).", "rev-vdW-DF2 single point on a slab in our DFT code, with a search for lower electronic states, 3 runs (64 to 75 atoms): 12 to 217 s each on 16 vCPUs (AMD EPYC).", "r²SCAN+rVV10 single point on a slab in our DFT code, with a search for lower electronic states, 2 runs (64 to 75 atoms): 72 to 169 s each on 16 vCPUs (AMD EPYC).", "optB88-vdW single point on a slab in our DFT code, with a search for lower electronic states, 2 runs (64 to 75 atoms): 21 to 71 s each on 16 vCPUs (AMD EPYC).", "RPBE single point on a slab in our DFT code, with a search for lower electronic states, 2 runs (64 to 75 atoms): 18 to 51 s each on 16 vCPUs (AMD EPYC).", "searches for saddles and their ends with a learned potential, and not DFT (75 atoms): 20 s on one shared H100.", "rev-vdW-DF2 force constants of an adsorbate by finite differences in our DFT code, 2 runs (75 atoms): 246 to 865 s each on 16 vCPUs (AMD EPYC, Intel Xeon)."]}